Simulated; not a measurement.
{"formula": "Rb2CdAsH", "space_group": "P2_1/m", "property": "Bader charges", "method": {"name": "r²SCAN+rVV10, with Bader's analysis of the density", "program": "our DFT code", "known_error": "In our tests on over 100 crystals, our DFT code's and VASP's mean charges of an element differed by 0.01 e in the median, and by about 0.3 e at most, in perchlorates, where our DFT code's match a calculation with all the electrons."}, "notes": ["A Bader charge is not an oxidation state: in a salt it's usually smaller, and in an alloy it also counts how the atoms share the space.", "Our own script averages the atoms' charges, and gives any maximum of the density on a bond between two like atoms of a non-metal or metalloid to those atoms.", "The remaining notes are on the crystal's structure and ground state.", "The gap in r²SCAN+rVV10 is typically 20 to 30% too narrow, by our tests."], "structure": {"cell": {"a": 7.371, "b": 4.47, "c": 9.583, "beta": 108.73}, "sites": [["Rb", "2e", 0.1702, 0.25, 0.4003], ["Rb", "2e", 0.2248, 0.25, 0.9536], ["Cd", "2e", 0.543, 0.25, 0.7434], ["As", "2e", 0.6484, 0.25, 0.2935], ["H", "2e", 0.8121, 0.25, 0.8233]], "relaxed_in": "r²SCAN+rVV10", "starting_structure": "a calculated one from the Alexandria database"}, "values": {"mean_charges_e": {"Rb": 0.75, "Cd": 0.32, "As": -1.26, "H": -0.55}, "mean_basin_volumes_Å3": {"Rb": 31.1, "Cd": 26.5, "As": 44.9, "H": 15.6}}, "ground_state": {"method": "r²SCAN+rVV10", "program": "our DFT code", "energy_above_hull_meV_per_atom": 31, "magnetic_order": "none"}, "run_times": {"this_property": ["Our DFT code, r²SCAN+rVV10 single point with Bader charges (10 atoms, 120 k-points): 42 s on 4 vCPUs (Intel Xeon)."]}}